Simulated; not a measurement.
{"formula": "Y8P4S3", "space_group": "C2/m", "property": "optical response and colour of a metal", "method": {"name": "r²SCAN", "program": "dft", "known_error": "In our tests on 21 metals, its reflectance near 633 nm missed the measured one by 4 percentage points in the median, but by 19 to 28 in copper, TiN and AuAl₂, and in an earlier test by 38 in VN."}, "notes": ["The spectrum is that of independent particles, without local fields or spin–orbit coupling. The free electrons' damping isn't calculated, but taken as 0.1 eV. The transitions between bands are smeared by 0.1 eV, and their lifetimes, which would smooth peaks and dips, are left out.", "A reflectance is a flat surface's at normal incidence, and the colour is that of its mirror reflection in daylight. They and ε are means over polarisations. The film is free-standing and has that mean ε, and the sunlight is AM1.5G. The sphere is far smaller than the wavelength, and a value for a range is a mean over photon energy. The dip is the lowest clear local minimum from 390 to 750 nm, and its place is only rough.", "The lowest plasmon is taken as the first energy at which ε₁ rises through zero with an ε₂ under 2, or under 5 if that zero is sharp. The strongest peak of energy loss can lie far higher. Over 8 eV ε₁ often grazes zero, so the plasmon can be many eV wide, and another zero could have counted. Its energy hasn't been tested against measurement."], "values": {"unscreened_plasma_energy_of_free_electrons_eV": 3.15, "least_unscreened_plasma_energy_over_polarisations_eV": 3.02, "polarisation_of_plasmon_and_onset": "none, as they are those of the mean ε", "lowest_plasmon_eV": 16.9, "interband_onset_eV": null, "reflectance_percent": {"450 nm": 24, "550 nm": 18, "633 nm": 27, "650 nm": 31}, "permittivity_at_633_nm": {"ε1": 0.08, "ε2": 4.0}, "dip_in_reflectance": {"wavelength_nm": 570, "reflectance_percent": 16}, "interband_ε2": {"0.5 eV": 39, "0.75 eV": 18, "1 eV": 18, "1.25 eV": 12, "1.5 eV": 7.1, "2 eV": 3.6, "3 eV": 5.2, "5 eV": 6.8}, "colour_CIELAB": {"L*": 52, "a*": 6, "b*": -8, "C*": 10}, "sunlight_absorbed_by_an_opaque_piece_percent": 57, "daylight_through_a_10_nm_film_percent": 67, "width_of_hyperbolic_range_eV": 0.0, "absorption_of_a_small_sphere_in_water_um2_per_um3": {"400 to 700 nm": 19, "700 to 1350 nm": 15}, "mean_interband_ε2_from_800_to_2500_nm": 17}, "structure": {"cell": {"a": 11.16, "b": 11.18, "c": 7.891, "beta": 134.84}, "sites": [["Y", "4g", 0, 0.2464, 0], ["Y", "4h", 0, 0.2531, 0.5], ["Y", "4i", 0.247, 0, 0.49], ["Y", "4i", 0.25, 0, 0.0032], ["P", "2a", 0, 0, 0], ["P", "2d", 0, 0.5, 0.5], ["P", "4e", 0.25, 0.25, 0], ["S", "2c", 0, 0, 0.5], ["S", "4f", 0.25, 0.25, 0.5]], "relaxed_in": "r²SCAN", "starting_structure": "a calculated one from the Alexandria database"}, "ground_state": {"method": "r²SCAN", "program": "dft", "energy_above_hull_meV_per_atom": 18, "magnetic_order": "none"}, "notes_on_the_results": {"notes": ["The free electrons' plasma energy is 3.15 eV (3.3 at 19° from a, 3.1 along b and 3.0 at 26° from c). The mean ε₁ first rises through zero at 1.95 eV, but with an ε₂ of 4.1 that is too damped to count as a plasmon. With such a loss a zero counts only if its width is under a fifth of its energy, and this one's width is 0.86 eV. The lowest zero that is sharp, or has little loss, is the plasmon at 16.90 eV.", "Up to 8 eV, the mean ε₂ of the transitions between bands has a local peak of 7.0 at 5.3 eV. It is already over 1 at 0.3 eV, the lowest energy that is looked at, so no onset is given. A clear window, in which it stays under 1 just above the plasmon, is looked for only where the plasmon lies under 5 eV.", "At 633 nm, depending on the polarisation, the reflectance runs from 26 to 29%, a contrast of 3 points.", "Between 0.5 and 5 eV, a small sphere of it in water absorbs with its most prominent peak at 1.84 eV, where its cross-section for each volume is 32 μm² per μm³ and ε is −1.1 + 4.4i for the polarisation that absorbs most. By 5 eV that cross-section has risen further, to 41. The sphere's plasmon needs ε₁ near −3.5 and a small ε₂.", "From 6.80 eV to 7.56 eV, ε₁ is negative for one polarisation and positive for another. But to count as hyperbolic it has to be larger in size than ε₂ in both, and no such range is 0.05 eV wide. Within that stretch it comes nearest at 6.96 eV, where ε is −0.28 + 6.2i at 13° from a and 0.58 + 6.9i along b."]}, "run_times": {"this_property": ["r²SCAN single point with independent-particle optics (15 atoms, 192 k-points, 138 empty bands, k·p interpolation between the k-points): 47 min on 16 vCPUs (AMD EPYC)."]}}